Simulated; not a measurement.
{"formula": "Sc2Ir5AlB2", "space_group": "P4/mbm", "property": "optical response and colour of a metal", "method": {"name": "r²SCAN", "program": "dft", "known_error": "In our tests on 21 metals, its reflectance near 633 nm missed the measured one by 4 percentage points in the median, but by 19 to 28 in copper, TiN and AuAl₂, and in an earlier test by 38 in VN."}, "notes": ["The spectrum is that of independent particles, without local fields or spin–orbit coupling. The free electrons' damping isn't calculated, but taken as 0.1 eV. The transitions between bands are smeared by 0.1 eV, and their lifetimes, which would smooth peaks and dips, are left out.", "A reflectance is a flat surface's at normal incidence, and the colour is that of its mirror reflection in daylight. They and ε are means over polarisations. The film is free-standing and has that mean ε, and the sunlight is AM1.5G. The sphere is far smaller than the wavelength, and a value for a range is a mean over photon energy."], "caution": "Some of these results are doubtful; see the notes after them.", "structure": {"cell": {"a": 9.396, "c": 3.002}, "sites": [["Sc", "4g", 0.1766, 0.6766, 0], ["Ir", "2c", 0, 0.5, 0.5], ["Ir", "8j", 0.0697, 0.2158, 0.5], ["Al", "2a", 0, 0, 0], ["B", "4g", 0.3753, 0.8753, 0]], "relaxed_in": "r²SCAN", "starting_structure": "a calculated one from the Materials Project"}, "values": {"unscreened_plasma_energy_of_free_electrons_eV": null, "polarisation_of_plasmon_and_onset": "none, as they are those of the mean ε", "lowest_plasmon_eV": null, "interband_onset_eV": null, "reflectance_percent": {"450 nm": 48, "550 nm": 49, "633 nm": 49, "650 nm": 49}, "permittivity_at_633_nm": {"ε1": 13, "ε2": 20}, "interband_ε2": {"0.5 eV": 41, "0.75 eV": 19, "1 eV": 17, "1.25 eV": 22, "1.5 eV": 20, "2 eV": 19, "3 eV": 15, "5 eV": 13}, "colour_CIELAB": {"L*": 76, "a*": -1, "b*": 2, "C*": 2}, "sunlight_absorbed_by_an_opaque_piece_percent": 51, "daylight_through_a_10_nm_film_percent": 21, "width_of_hyperbolic_range_eV": 0.0, "absorption_of_a_small_sphere_in_water_um2_per_um3": {"400 to 700 nm": 9.9, "700 to 1350 nm": 3.8}, "mean_interband_ε2_from_800_to_2500_nm": 22}, "ground_state": {"method": "r²SCAN", "program": "dft", "energy_above_hull_meV_per_atom": 0, "magnetic_order": "none"}, "notes_on_the_results": {"notes": ["In this method it is a semimetal, whose few free carriers depend on how the Fermi level is smeared. Their plasma energy comes out about 1.3 eV (0.7 across c and 2.0 along c), which is too rough to count as a value, and the plasmon gets none either.", "Up to 8 eV, the mean ε₂ of the transitions between bands has a local peak of 22 at 1.2 eV. It is already over 1 at 0.3 eV, the lowest energy that is looked at, so no onset is given.", "At 633 nm, by axis, ε is 11 + 25i across c and 18 + 9.5i along c. Depending on the polarisation, it reflects 52% across c and 42% along c, a contrast of 11 points by the unrounded values.", "The absorption of a small sphere of it in water has no strong, clear peak between 0.5 and 5 eV, but rises to 38 μm² per μm³ by 5 eV. The sphere's plasmon needs ε₁ near −3.5 and a small ε₂.", "From 5.27 eV to 6.16 eV, ε₁ is negative for one polarisation and positive for another, and that is the widest of several such stretches. But to count as hyperbolic it has to be larger in size than ε₂ in both, and no such range is 0.05 eV wide. Within that stretch it comes nearest at 5.92 eV, where ε is −1.9 + 9.9i across c and 1.2 + 11i along c.", "The remaining notes are on the crystal's structure and ground state.", "The ground state's bands, in r²SCAN, touch or overlap only slightly, and that functional can close a real gap."]}, "run_times": {"this_property": ["r²SCAN single point with independent-particle optics (20 atoms, 224 k-points, 112-point k-mesh for the optics, 270 bands, k·p interpolation between the k-points): 3.8 min on 4 vCPUs (AMD EPYC)."]}}